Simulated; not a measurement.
{"property": "energy of a planar fault in a random alloy", "host": "Ge", "host_structure": "diamond-cubic", "alloy": "Ge(1−x)Sn(x) at x = 0.25", "fault": "intrinsic stacking fault on (1 1 1)", "series": ["The intrinsic stacking fault on (1 1 1) in diamond-cubic Ge(1−x)Sn(x)"], "definition": "The energy is the excess over the same cell before it slips, for each unit of area. It's the mean over six planes, each slipped in turn in its three directions, with no atoms changing places, and so with no segregation. The alloy is taken as random, in the host's structure, and needn't be stable so.", "method": "r²SCAN, with plane waves and PAW, in a leaning periodic cell of 144 atoms with no vacuum, and one fault in its 20 Å. The cell is a special quasirandom one of our own making, with as many guests in each plane, annealed so that their pairs, and the changes in those on slipping, are near a random alloy's. Its volume and atoms were relaxed. After each slip the atoms and the cell's height relaxed again. The plane waves faded out smoothly about a cutoff of 360 eV, with Gaussian smearing of 0.02 eV, and energies are taken to zero width. It was relaxed on 2×2×1 k-points, and its energy is on 3×3×1. The DFT code's search for lower electronic states ran on each final structure, and included magnetic ones. HSE06 and PBEsol repeated every slip as single points on r²SCAN's structures, at 300 and 300 eV. The structures were scaled by 1.000 for PBEsol, which brings the pure host to that functional's own volume. HSE06 took the coarser mesh, and its energies add r²SCAN's change from that to the finer one. There is no spin–orbit coupling, and no vibration or temperature. r²SCAN took 3 such cells, from different seeds, and the energy is their mean. The other methods took the first alone, and add r²SCAN's change from that to the mean. The details below are the first's.", "known_errors": "The changes from the pure host missed their check against six measured alloys, of Cu, Ag, Ni and Ge. All fell, as measured, but five fell too far, and the median error was 91% (19 mJ/m²). In Cu that can take the energy below zero, where the measured ones stay positive. The one semiconductor was GeSi, whose measured change is within its own error. Real alloys needn't be random. Denser k-meshes moved three metallic alloys' energies by about 2 mJ/m² or less, which is up to a third of a small one. Six pure metals in this short cell were within 3 mJ/m² of their own records, which is 16% for Ag. Dilute cells from different seeds can be alike, and then understate the error.", "doubts": ["Some of these results are doubtful; see the notes after them."], "fault_energy_mJ_per_m2": {"r2SCAN": 65.5, "HSE06": 57.9, "PBEsol": 61.4}, "agreement": "The methods agree on the sign. They span 7.6, or 12% of their mean size.", "by_cell_r2SCAN_mJ_per_m2": [62.6, 67.7, 66.3], "by_slip_mJ_per_m2": {"r2SCAN": [54.5, 55.1, 68.6, 62.0, 51.9, 70.4, 65.3, 45.6, 58.2, 74.7, 81.7, 77.3, 69.4, 74.1, 57.2, 49.6, 60.5, 50.2], "HSE06": [47.1, 47.7, 61.2, 54.4, 44.9, 62.1, 57.7, 38.4, 50.9, 66.5, 73.0, 69.2, 61.6, 66.0, 49.8, 42.8, 52.5, 43.5], "PBEsol": [50.9, 51.2, 64.2, 58.4, 50.6, 63.3, 61.5, 44.2, 56.2, 68.7, 73.3, 71.9, 64.8, 68.8, 52.9, 48.5, 54.4, 48.5]}, "standard_deviation_of_single_slips_r2SCAN_mJ_per_m2": 10.6, "at_the_fault_r2SCAN": {"on_the_coarser_mesh_mJ_per_m2": 63.2, "expansion_along_the_normal_ang": 0.03, "bonds_across_a_plane": {"Ge–Ge": {"count": 20.2, "mean_ang": 2.489}, "Ge–Sn": {"count": 13.7, "mean_ang": 2.634}, "Sn–Sn": {"count": 2.2, "mean_ang": 2.775}}}, "before_the_slip_r2SCAN": {"a_ang": 5.904, "a_over_the_host's": 1.04, "bonds_in_the_cell": {"Ge–Ge": {"count": 163.0, "mean_ang": 2.492}, "Ge–Sn": {"count": 106.0, "mean_ang": 2.627}, "Sn–Sn": {"count": 19.0, "mean_ang": 2.768}}, "mean_bader_charges_e": {"Ge": -0.08, "Sn": 0.25}, "cell_ang": [[12.524, -7.23, 0.0], [0.0, 14.461, 0.0], [0.0, 0.0, 20.451]], "atoms_ang": ["Ge 2.088 1.123 0.605", "Ge 4.277 4.870 0.499", "Ge 6.092 1.273 0.495", "Ge 8.313 4.791 0.256", "Sn 10.458 1.239 0.449", "Sn 0.047 12.045 0.400", "Ge 2.162 8.391 0.353", "Ge 4.168 -2.404 0.446", "Sn 6.280 8.405 0.315", "Ge 8.177 -2.439 0.343", "Ge 10.491 -6.083 0.445", "Ge 0.020 4.934 0.515", "Ge 2.107 1.202 3.075", "Ge 4.155 4.775 3.003", "Ge 6.145 1.191 2.996", "Sn 8.256 4.761 2.932", "Ge 10.327 1.284 3.053", "Ge 0.164 12.120 3.009", "Ge 2.172 8.329 2.841", "Ge 4.111 -2.384 2.974", "Sn 6.248 8.399 3.081", "Sn 8.211 -2.384 2.952", "Ge 10.540 -5.883 2.918", "Ge 0.148 4.827 2.998", "Ge 4.143 2.416 3.871", "Ge 6.095 5.919 3.913", "Ge 8.211 2.283 3.849", "Sn 10.548 6.122 3.835", "Sn 0.066 9.622 3.751", "Ge 2.134 -1.157 3.853", "Ge 4.053 9.699 3.721", "Ge 6.081 -1.143 3.880", "Ge 8.471 -4.842 3.771", "Sn 10.537 -1.176 3.901", "Ge 0.076 2.456 3.829", "Ge 2.162 6.006 3.837", "Ge 4.128 2.408 6.401", "Ge 6.098 5.880 6.356", "Ge 8.185 2.354 6.327", "Ge 10.599 6.114 6.436", "Sn 0.091 9.528 6.496", "Ge 2.114 -1.135 6.347", "Sn 4.054 9.577 6.338", "Ge 6.210 -1.018 6.383", "Sn 8.521 -4.716 6.373", "Ge 10.492 -1.179 6.520", "Ge 0.085 2.431 6.367", "Ge 2.089 5.922 6.397", "Ge 0.102 0.060 7.266", "Ge 2.105 3.573 7.227", "Ge 4.127 0.056 7.221", "Ge 6.181 3.561 7.192", "Ge 8.365 0.016 7.201", "Sn 10.314 3.635 7.172", "Ge 0.078 7.061 7.351", "Ge 2.076 11.021 7.244", "Ge 4.101 7.095 7.293", "Sn 6.233 -3.473 7.308", "Sn 8.290 7.106 7.155", "Ge 10.665 -3.537 7.265", "Ge 0.158 -0.010 9.791", "Ge 2.099 3.584 9.759", "Ge 4.111 -0.036 9.721", "Ge 6.193 3.703 9.672", "Ge 8.437 0.025 9.677", "Sn 10.394 3.631 9.936", "Ge 0.048 7.128 9.825", "Sn 2.098 10.851 9.839", "Ge 4.092 7.195 9.816", "Ge 6.173 -3.620 9.944", "Sn 8.202 7.183 9.900", "Ge 10.627 -3.555 9.715", "Ge 2.154 1.204 10.642", "Ge 4.145 4.805 10.495", "Sn 6.265 1.238 10.501", "Ge 8.162 4.725 10.784", "Ge 10.499 1.071 10.576", "Ge 0.027 12.157 10.758", "Ge 2.036 8.341 10.640", "Ge 4.206 -2.328 10.700", "Ge 6.072 8.472 10.714", "Sn 8.435 -2.439 10.656", "Sn 10.537 -5.989 10.652", "Ge 0.074 4.798 10.647", "Ge 2.070 1.180 13.179", "Sn 4.248 4.810 13.134", "Sn 6.297 1.290 13.270", "Ge 8.361 4.854 13.236", "Sn 10.433 1.161 13.231", "Ge 0.009 12.112 13.236", "Ge 1.969 8.516 13.118", "Ge 4.064 -2.340 13.158", "Ge 6.335 8.426 13.192", "Ge 8.479 -2.555 13.303", "Ge 10.453 -6.051 13.272", "Ge -0.095 4.711 13.129", "Ge 4.074 2.363 14.093", "Ge 6.385 6.091 14.024", "Ge 8.383 2.572 14.181", "Ge 10.446 6.026 13.924", "Ge 0.041 9.740 14.082", "Ge 2.054 -1.185 14.052", "Sn 4.153 9.637 14.070", "Sn 6.290 -1.343 14.101", "Ge 8.389 -4.899 14.091", "Ge 10.465 -1.346 14.122", "Ge -0.006 2.364 13.890", "Sn 1.948 6.087 14.056", "Ge 4.278 2.428 16.551", "Sn 6.240 6.057 16.667", "Ge 8.360 2.363 16.644", "Sn 10.344 5.928 16.550", "Ge 0.019 9.621 16.633", "Ge 2.155 -1.354 16.551", "Ge 4.167 9.670 16.725", "Ge 6.358 -1.307 16.694", "Ge 8.288 -4.793 16.619", "Ge 10.459 -1.187 16.606", "Sn -0.057 2.516 16.482", "Ge 2.044 6.243 16.670", "Sn 0.098 -0.047 17.515", "Sn 2.212 3.760 17.443", "Sn 4.214 -0.031 17.524", "Ge 6.301 3.518 17.492", "Ge 8.368 -0.028 17.300", "Ge 10.424 3.466 17.467", "Ge -0.036 7.255 17.500", "Ge 2.099 10.791 17.481", "Ge 4.075 7.319 17.507", "Ge 6.241 -3.627 17.499", "Ge 8.372 7.351 17.528", "Ge 10.302 -3.525 17.378", "Ge 0.063 0.087 20.139", "Sn 2.136 3.595 20.196", "Ge 4.099 -0.010 20.179", "Ge 6.215 3.606 20.009", "Sn 8.186 0.009 19.923", "Ge 10.378 3.662 19.933", "Ge 0.098 7.244 20.014", "Ge 2.198 10.781 19.986", "Ge 4.121 7.155 19.972", "Ge 6.184 -3.561 19.972", "Ge 8.477 7.184 19.987", "Sn 10.407 -3.590 20.014"]}, "notes_on_the_results": {"doubts": ["In HSE06 the DFT code warned of gap_may_close. That is a numerical caution on a cell with little or no gap, and not a finding."]}, "run_times": ["r²SCAN relaxation of the perfect crystal, in the DFT code (2 atoms): 8 s on 8 vCPUs (AMD EPYC).", "r²SCAN relaxation and single point of the perfect alloy, in the DFT code, 3 runs (144 atoms): 577 to 707 s each on 16 vCPUs (AMD EPYC).", "r²SCAN relaxation and single point of the alloy, slipped on one plane, in the DFT code, 54 runs (144 atoms): 457 to 840 s each on 16 vCPUs (AMD EPYC).", "HSE06 single points on r²SCAN's structures, in the DFT code (144 atoms): 261 s on one H200.", "PBEsol search for the perfect crystal's volume, in the DFT code (2 atoms): 3 s on 8 vCPUs (AMD EPYC).", "PBEsol single points on r²SCAN's structures, in the DFT code, 19 runs (144 atoms): 155 to 212 s each on 16 vCPUs (AMD EPYC)."]}